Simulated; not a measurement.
{"formula": "K2Th2SnTe6", "space_group": "C2/m", "property": "Bader charges", "method": {"name": "r²SCAN+rVV10, with Bader's analysis of the density", "program": "our DFT code", "known_error": "In our tests on over 100 crystals, our DFT code's and VASP's mean charges of an element differed by 0.01 e in the median, and by about 0.3 e at most, in perchlorates, where our DFT code's match a calculation with all the electrons."}, "notes": ["A Bader charge is not an oxidation state: in a salt it's usually smaller, and in an alloy it also counts how the atoms share the space.", "Our own script averages the atoms' charges, and gives any maximum of the density on a bond between two like atoms of a non-metal or metalloid to those atoms.", "The values leave out spin–orbit coupling.", "The remaining notes are on the crystal's structure and ground state.", "The gap in r²SCAN+rVV10 is typically 20 to 30% too narrow, by our tests."], "values": {"mean_charges_e": {"K": 0.8, "Th": 2.05, "Sn": 0.77, "Te": -1.08}, "mean_basin_volumes_Å3": {"K": 23.0, "Th": 24.2, "Sn": 26.1, "Te": 51.5}}, "structure": {"cell": {"a": 7.903, "b": 13.696, "c": 8.499, "beta": 107.57}, "sites": [["K", "4g", 0, 0.1631, 0], ["Th", "4h", 0, 0.3331, 0.5], ["Sn", "2c", 0, 0, 0.5], ["Te", "4i", 0.2718, 0, 0.2848], ["Te", "8j", 0.2402, 0.169, 0.7146]], "relaxed_in": "r²SCAN+rVV10", "starting_structure": "a calculated one from the Alexandria database"}, "ground_state": {"method": "r²SCAN+rVV10", "program": "our DFT code", "energy_above_hull_meV_per_atom": 19, "magnetic_order": "none"}, "notes_on_the_results": {"notes": ["The basins leave out 2% of the cell, where the density is under 0.001 electrons per bohr³."]}, "run_times": {"this_property": ["Our DFT code, r²SCAN+rVV10 single point with Bader charges (11 atoms, 100 k-points): 15 s on 16 vCPUs (Intel Xeon)."]}}